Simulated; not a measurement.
{"property": "migration barrier of a dopant or an impurity", "host": "Si", "host_structure": "diamond-cubic", "guest": "Ar", "defect": "interstitial Ar", "charge": 0, "unpaired_electrons": 0, "choice_of_charge": "Only this charge was tried. It needn't be the stable one at a given Fermi level.", "definition": "The highest point of the lowest path that was found on which the guest can travel without end in at least one direction, counted from the defect's lowest form (a form is a relaxed local minimum), at a fixed charge and spin. As for diffusion in equilibrium, the path needn't pass through that form, though a guest that starts there has to get out of it first. The guest may take a host atom's site while that atom stays beside it (within 3.3 Å for the lowest form, unless the path has a lower one, and about 4.7 Å on the way, or 0.3 Å more in the larger cell). It leaves out the energy to form the defect, and any trapping at others.", "method": "Plane-wave PAW DFT in our DFT code, on the host's r²SCAN lattice, with the supercell fixed and all atoms free. Forms were relaxed from many starts and joined by climbing-image elastic bands, in r²SCAN at 420 eV, in 64 sites with 2×2×2 k-points. The search then went on from its low forms and hops in 216 sites with one mean-value k-point. In all it took 83 relaxations and 96 bands in r²SCAN. r²SCAN's barrier is from single points on the deciding structures, at 520 eV with 2×2×2 k-points. HSE06's adds to each of those the change from r²SCAN to HSE06 in the 64-site cell, where both relaxed the forms and the bands. HSE06 had no search of its own. The barrier has no spin polarisation. Single points at 420 eV, with the searches' k-points, then tested the lowest form and the highest saddle against r²SCAN's triplet and, if that lay under 2.5 eV above, against a start with opposite spins. Warnings about magnetism can come from those. There is no zero-point, thermal, spin–orbit or added dispersion term.", "known_errors": "Against measured barriers of interstitials, r²SCAN missed 13 in covalent semiconductors, mostly silicon, by 0.11 eV on average (at worst 0.75 too low); 5 of H, Li and He in TiO₂, SnO₂ and In₂O₃ by 0.42 eV on average (at worst 1.15 too low); and 10 loosely measured ones, most in nitrides, by 0.43 eV on average (at worst 1.15 too low). HSE06 did about as well. None was of a halogen or in HfO₂, ZrO₂ or Al₂O₃, and a measured barrier can include trapping or be along a harder direction. The search can miss a lower form or path. A second one, with other random starts and twice the effort, moved 3 of 97 barriers by over 0.1 eV. VASP, on the same structures, came within 0.02 eV of 18 r²SCAN barriers of closed-shell defects in hosts with a gap, on average, and 0.11 at worst.", "migration_barrier_eV": {"r2SCAN": 1.18, "HSE06": 1.27}, "r2SCAN_barrier_is_for_travel": "in all three dimensions, to within about 0.05 eV", "directions": {"about": "These are r²SCAN's as relaxed, and those by extent count from form A. Directions and planes are in the conventional cell, and stand for their equivalents, which together may span more dimensions than one path does. All but the lowest had a lighter search, and so are upper bounds.", "r2SCAN_barriers_by_extent_of_travel_eV": {"in all three dimensions": 1.12}}, "path": {"about": "Structures and energies here are r²SCAN's as relaxed, before the final single points, and energies count from form A. A letter stands for all of a form's copies by symmetry, and a hop may be taken either way. Up to five of the lowest forms are listed, with those on the path. Other atoms than those named may lie well off their sites.", "forms": {"A": {"r2SCAN_energy_eV": 0.0, "is": "Ar between the sites. Nearest to the guest are 4 Si at 2.54 to 2.55 Å and 6 Si at 2.82 Å."}, "B": {"r2SCAN_energy_eV": 0.25, "is": "Ar between the sites, with a displaced Si atom 2.5 Å from it. Nearest to the guest are 2 Si at 2.52 to 2.54 Å and 2 Si at 2.97 to 2.99 Å."}, "C": {"r2SCAN_energy_eV": 0.59, "is": "Ar between the sites, with a displaced Si atom 2.8 Å from it. Nearest to the guest are 11 Si at 2.79 to 3.46 Å."}, "D": {"r2SCAN_energy_eV": 0.67, "is": "Ar between the sites, with a displaced Si atom 2.6 Å from it. Nearest to the guest are 1 Si at 2.65 Å and 6 Si at 2.95 to 3.26 Å."}, "E": {"r2SCAN_energy_eV": 0.76, "is": "Ar between the sites. Nearest to the guest are 7 Si at 2.63 to 2.85 Å and 3 Si at 3.09 to 3.25 Å."}}, "hops": [{"hop": 1, "between": ["A", "A"], "largest_moves": "Ar by 2.4 Å", "r2SCAN_energies_along_it_eV": [0.0, 0.46, 1.16, 0.81, 0.19, 0.0], "is_the_highest": true}], "a_sequence_of_hops_that_repeats": [1], "at_the_highest_saddle": "Nearest to the guest are 6 Si at 2.52 Å.", "r2SCAN_top_of_the_lowest_path_found_that_passes_through_A_as_relaxed_eV": 1.16}, "r2SCAN_as_relaxed_by_sites_in_the_supercell_eV": {"64": 1.18, "216": 1.12, "64, for the larger cell's form and saddle": 1.18}, "structures": {"about": "The cells are the host's r²SCAN ones. The atoms are those within 4.5 Å of the guest, in Å from it, as r²SCAN relaxed them. The saddle needn't lie beside the lowest form.", "space_group": "Fd-3m (227)", "conventional_cell_ang": [[5.444, 0.0, 0.0], [0.0, 5.444, 0.0], [0.0, 0.0, 5.444]], "supercell_ang": [[0.0, -16.332, 0.0], [-16.332, 0.0, 0.0], [0.0, 0.0, -16.332]], "lowest_form": ["Ar 0.00 0.00 0.00", "Si -1.47 -1.47 1.47", "Si 1.47 -1.47 -1.47", "Si -1.47 1.47 -1.47", "Si 1.47 1.47 1.47", "Si 0.00 -2.82 0.00", "Si -2.82 0.00 0.00", "Si 2.82 0.00 0.00", "Si 0.00 0.00 2.82", "Si 0.00 0.00 -2.82", "Si 0.00 2.82 0.00"], "highest_saddle": ["Ar 0.00 0.00 0.00", "Si -2.24 -0.81 0.81", "Si -0.81 -2.24 -0.81", "Si 0.81 2.24 0.81", "Si 0.81 -0.81 -2.24", "Si -0.81 0.81 2.24", "Si 2.24 0.81 -0.81", "Si -1.98 1.98 -1.98", "Si 1.98 -1.98 1.98", "Si -0.64 0.64 -3.41", "Si -3.41 0.64 -0.64", "Si -0.64 3.41 -0.64", "Si 0.64 -3.41 0.64", "Si 0.64 -0.64 3.41", "Si 3.41 -0.64 0.64"]}, "warnings_in_any_run_including_those_set_aside": {"cutoff_below_recommended": "The cutoff of 420 eV is below the recommended 510 eV.", "barrier_in_doubt": "The path is highest at an end point, so it has no barrier, to the accuracy of force_tolerance.", "neb_end_point": "The first end point is at least 0.020 eV higher than another geometry on the same side of the energy maximum, so the barrier from this end point is underestimated.", "lost_moment": "An atom or the cell lost its initial magnetic moment.", "gap_may_close": "The band gap may be spurious or overestimated because this calculation uses exact exchange with too few k-points.", "excitonic_instability": "This calculation may have missed a lower-energy state that has a band gap or unpaired electrons."}, "run_times": ["a first look at one charge, with several r²SCAN relaxations side by side, in our DFT code (65 atoms): 137 s on 16 vCPUs (AMD EPYC).", "a stretch of the search, which is many r²SCAN relaxations and elastic bands, in our DFT code, 4 runs (65 to 217 atoms): 2,048 to 6,094 s each on 16 vCPUs (AMD EPYC).", "r²SCAN single point, in our DFT code, 2 runs (65 atoms): 29 to 37 s each on 16 vCPUs (AMD EPYC).", "r²SCAN single point, at the higher cutoff and on the finer mesh, in our DFT code, 5 runs (217 atoms): 113 to 175 s each on 16 vCPUs (AMD EPYC).", "relaxations in r²SCAN and then in HSE06, in our DFT code (65 atoms): 130 s on 16 vCPUs (AMD EPYC).", "elastic bands in r²SCAN and then in HSE06, with their ends' relaxations, in our DFT code, 4 runs (65 atoms): 450 to 1,287 s each on 16 vCPUs (AMD EPYC).", "HSE06 single point, in our DFT code (65 atoms): 113 s on 16 vCPUs (AMD EPYC).", "r²SCAN single points that test a closed shell against spin-polarised states, in our DFT code (217 atoms): 330 s on 16 vCPUs (AMD EPYC).", "r²SCAN and HSE06 single points that test a closed shell against spin-polarised states, in our DFT code, 2 runs (65 atoms): 491 to 755 s each on 16 vCPUs (AMD EPYC)."]}